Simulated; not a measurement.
{"formula": "La2PtAl", "space_group": "Amm2", "property": "relaxed structure and formation energy", "method": {"name": "r²SCAN", "program": "dft", "known_error": "On alloys and other crystals with few anions or none in our tests, it missed measured formation enthalpies by 0.05 eV per atom and volumes by 1.5% on average. Its competing phases and elements may have used any of our builds. Put on one zero, their energies agreed within 0.13 meV per atom in nine of ten, but about one magnetic run in fifty ended in another state."}, "notes": ["A learned potential took the relaxation's first steps, and DFT finished it. No distortion of lower symmetry was looked for, except any that an order of spins or orbitals brings, so the crystal may be unstable against one.", "The values with spin–orbit coupling rest on a further run, with no atom moved and the spins started along c. All the others leave it out.", "The hull is built from a list of measured and predicted phases of these elements, in the same method. Most of those were relaxed by a learned potential and then loosely by DFT, which in a few left the potential's cell as it was.", "In our tests the cohesive energies of 22 transition metals missed by 0.4 eV per atom on average, and a compound carries its elements' errors in proportion.", "The states at the Fermi level are averaged over about 0.1 eV.", "A label such as La1 counts that element's sites, in the structure's order.", "The formation energy is relative to double hcp La, fcc Pt and fcc Al.", "Our list of phases has no other structure of this formula, so none was compared."], "caution": "Some of these results are doubtful; see the notes after them.", "values": {"formation_energy_eV_per_atom": -0.811, "energy_above_hull_meV_per_atom": 73, "cohesive_energy_eV_per_atom": 5.09, "band_gap_eV": 0.0, "states_at_fermi_level_per_eV_per_atom": 1.01, "unenhanced_sommerfeld_coefficient_mJ_per_K2_per_mol_of_atoms": 2.39, "density_g_per_cm3": 7.64, "volume_Å3_per_atom": 27.18, "magnetic_order": "ferromagnetic", "kind_of_order_is_decided_in_this_method": false, "net_moment_μB_per_formula_unit": 0.53, "formation_energy_with_spin_orbit_eV_per_atom": -0.804, "band_gap_with_spin_orbit_eV": 0.0, "states_at_fermi_level_with_spin_orbit_per_eV_per_atom": 1.05, "dimensions_of_bonding": 3, "is_polar": true, "nearest_neighbours_Å": {"Pt–Al": 2.54, "La–Pt": 2.96, "La–Al": 3.15}, "neighbours": {"La1": "3 Pt (1 at 2.96 and 2 at 3.29 Å), 4 Al at 3.38 Å and 6 La (2 at 3.81 and 4 at 3.86 Å)", "La2": "3 Al (2 at 3.15 and 1 at 3.16 Å), 4 Pt at 3.32 Å and 6 La (2 at 3.81 and 4 at 3.86 Å)", "Pt": "2 Al at 2.54 Å (120° apart) and 7 La (1 at 2.96, 2 at 3.29 and 4 at 3.32 Å)", "Al": "2 Pt at 2.54 Å (120° apart) and 7 La (2 at 3.15, 1 at 3.16 and 4 at 3.38 Å)"}, "lowest_mixture_of_other_formulas": [{"formula": "LaPtAl", "space_group": "Pnma", "share_of_atoms": 0.429, "formation_energy_eV_per_atom": -1.125, "structure_is_from": "the Materials Project"}, {"formula": "La7Pt3", "space_group": "P6_3mc", "share_of_atoms": 0.357, "formation_energy_eV_per_atom": -0.844, "structure_is_from": "the Materials Project"}, {"formula": "LaAl", "space_group": "Cmcm", "share_of_atoms": 0.214, "formation_energy_eV_per_atom": -0.466, "structure_is_from": "the Materials Project"}], "energy_above_that_mixture_meV_per_atom": 73}, "structure": {"cell": {"a": 4.398, "b": 4.704, "c": 10.51}, "sites": [["La", "2a", 0, 0, 0], ["La", "2b", 0.5, 0, 0.2966], ["Pt", "2a", 0, 0, 0.7188], ["Al", "2b", 0.5, 0, 0.5975]], "relaxed_in": "r²SCAN", "before_relaxation": {"source": "a calculated one from the Alexandria database", "space_group": "Amm2", "cell": {"a": 4.345, "b": 4.659, "c": 10.68}, "sites": [["La", "2a", 0, 0, 0], ["La", "2b", 0.5, 0, 0.293], ["Pt", "2a", 0, 0, 0.7203], ["Al", "2b", 0.5, 0, 0.5901]]}}, "notes_on_the_results": {"notes": ["The magnetic order is undecided, since the lowest states are too close to rank with confidence. DFT often gives a metal weak moments that the real one lacks, so this one's may not be real."]}, "run_times": {"relaxation_and_ground_state": ["The learned potential PET-MAD, first guess at the structure, which DFT may not use (4 atoms): 9 s on 4 vCPUs (AMD EPYC).", "r²SCAN single point, 8 runs: from 7 s (4 atoms, 336 k-points, light settings) to 21 s (8 atoms, 168 k-points, spin-polarised, light settings) on 4 vCPUs (Intel Xeon), summing to 1.8 min.", "r²SCAN relaxation, 3 runs (4 atoms): from 23 s (420 k-points, spin-polarised, 7 steps) to 57 s (2,048 k-points, spin-polarised, 5 steps) on 16 vCPUs (AMD EPYC), summing to 1.8 min.", "r²SCAN single point with band energies (4 atoms, 2,048 k-points, bands at 335 k-points, spin-polarised): 38 s on 16 vCPUs (AMD EPYC).", "r²SCAN single point with density of states (4 atoms, 1,296 k-points, spin-polarised): 22 s on 16 vCPUs (AMD EPYC).", "r²SCAN+SOC single point with density of states (4 atoms, 1,296 k-points): 61 s on 16 vCPUs (AMD EPYC).", "Together these used 68 vCPU-minutes."]}}